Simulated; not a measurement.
{"material": "amorphous SiO₂/largely crystalline HfO₂ with an oxide layer of 50% Ga and 50% Sn, at 3.6×10¹⁴ cations/cm²", "family": "thinner and thicker dipole layers between amorphous silica and largely crystalline hafnia", "design": {"dopant": "Sn", "codopant": "Ga", "share": 50, "cations": 4}, "added_cations_1e14_per_cm2": {"Ga": 1.81, "Sn": 1.81}, "method": "Learned potentials made this structure. NEP89 quenched the two films, and PET-MAD relaxed them, and then, with every mass set to 25 u, melted the middle of the stack at 5000 K, held it at 3200 K for 4.5 ps, cooled it to 1400 K in 9 ps and then to 100 K, and relaxed it. r²SCAN at 500 eV (PAW, Γ point, dipole correction) then relaxed it for up to 12 steps, towards 0.12 eV/Å. Atoms tagged 0 stayed where the potentials put them, and those tagged 2 moved as one body. The undoped stacks' and crystalline oxides' values were calculated beforehand in the DFT code, with the same PAW files. A threshold shift is the vacuum step of a blank, which is the same stack with a layer of HfO₂, less this stack's. The blank's layer has as many cations as this one. What HSE06 adds to the blank is taken from a blank with eight. No cell was tested for whether bonds still join the silica to the hafnia.", "check_against_measurements": "At this dose the method failed its check. With La, Al and Y, mean shifts from the blank were 0.165 V off, where predicting no shift gives 0.166, though the three came out in the measured order. From the stack with no layer, which wasn't the check's zero, they were 0.05 V off. The measured values were interpolated or scaled from other doses, and the other elements and quantities are unchecked at this one. No measured shift was compared for Ga. No measured shift was compared for Sn.", "limits": "There is no silicon channel, gate metal or fixed charge, and the layer was put at the interface by hand. The potentials have no explicit long-range electrostatics. PET-MAD's energies favour large dipoles more than r²SCAN's do, so it probably exaggerates differences between layers. The slab's free faces can set its gap. The melt's height is fixed by an assumed volume for each oxide, which the added thickness mostly repeats.", "note": "This is one small glass. Its step scatters from glass to glass by 0.6 to 1.2 V, depending on the layer, so only the mean of many is a prediction. A state's shares are as the DFT code divides it among the atoms, and another division would give other shares.", "zero_of_the_shifts": "The blank only adds HfO₂ to HfO₂, which should shift nothing, yet its vacuum step lies 0.21 ± 0.05 V from that of the stack with no layer, for an unknown cause. So the zero of these shifts is unsure by about that much, and those from the blank were mostly more negative than the measured ones.", "threshold_shift_of_all_cells_V": {"mean": 0.028, "standard_error": 0.079, "cells": 119, "mean_from_the_stack_with_no_layer": 0.277}, "r2SCAN": {"vacuum_step_hafnia_less_silica_eV": -1.266, "slab_gap_eV": 3.293, "highest_filled_state_shares": {"Si": 0.0, "O": 0.95, "Hf": 0.05, "Sn": 0.0, "Ga": 0.0}, "lowest_empty_state_shares": {"Si": 0.01, "O": 0.55, "Hf": 0.16, "Sn": 0.26, "Ga": 0.02}, "threshold_shift_V": -0.903, "largest_force_left_eV_per_angstrom": 0.077, "dopants": {"Ga": {"effective_coordination_number": 4.91, "oxygen_bond_angstrom": 1.925, "share_of_its_oxygens_on_Si": 0.3, "share_of_its_oxygens_on_Hf": 0.8}, "Sn": {"effective_coordination_number": 4.93, "oxygen_bond_angstrom": 2.042, "share_of_its_oxygens_on_Si": 0.45, "share_of_its_oxygens_on_Hf": 0.64}}, "Si_O_Si_bridges": 45, "oxygens_on_one_Si": 8, "O_O_bonds": 0}, "structure_from_the_learned_potentials": {"cell_angstrom": [10.5, 10.5, 28.0], "elements": "Si Si O O Si O Si O Si Si O O O O O O Si O O Si O O Si O O O O O Si O O O O Si O O Si Si O O Si O Si Si O O Si Si O O O O O O Si O O O O O O O Si O O Si O Si Si O O Si O O O O O O Hf O Hf O O O Hf O O O O O O O Hf O O Hf O O O Hf O Hf Hf Hf Hf O Hf O Hf Hf O Hf O O O O O Hf O O Hf Hf O O Hf Hf O O O O O O O O O Hf Hf O O O Hf O Hf Hf Sn O Ga O O Ga O O Sn O O", "tags": "01010000111000011101111001001111111001100001110001010110001110011110111022211112211121111122122211112122122121122121211221212111121112221121111211111111111", "positions_angstrom": [[4.026, 0.804, 6.114], [6.792, 1.579, 12.718], [7.85, 9.579, 5.267], [7.983, 6.082, 9.907], [6.425, 9.243, 6.025], [7.815, 1.216, 8.481], [9.622, 6.257, 5.943], [5.628, 2.714, 8.761], [4.653, 7.913, 10.786], [2.693, 2.421, 10.6], [0.798, 1.963, 13.912], [0.784, 2.546, 5.422], [5.471, 4.987, 5.474], [0.204, 5.222, 5.242], [9.85, 6.064, 7.561], [5.751, 7.637, 9.604], [7.007, 2.224, 9.544], [1.931, 9.566, 9.063], [6.724, 6.075, 7.535], [6.548, 6.29, 9.144], [10.296, 4.651, 9.758], [3.552, 3.681, 10.11], [1.659, 3.173, 13.33], [9.876, 7.841, 5.596], [8.093, 5.905, 5.433], [7.557, 8.218, 14.592], [2.8, 4.302, 5.362], [1.184, 4.244, 7.435], [8.79, 4.735, 10.375], [6.644, 1.678, 11.063], [1.422, 6.604, 8.862], [1.867, 1.861, 9.339], [9.078, 8.825, 12.447], [4.696, 3.997, 9.039], [5.588, 5.128, 9.714], [3.598, 0.368, 7.647], [8.024, 10.09, 8.391], [1.696, 8.043, 9.634], [4.942, 6.882, 12.004], [4.524, 2.376, 5.957], [1.084, 0.961, 5.726], [5.212, 10.276, 5.641], [9.383, 9.387, 5.837], [9.596, 9.231, 10.912], [3.13, 3.234, 13.998], [3.587, 1.146, 10.99], [1.238, 4.073, 5.823], [2.177, 0.593, 8.436], [4.113, 4.438, 7.614], [8.961, 3.825, 14.482], [6.049, 7.687, 5.626], [3.096, 7.719, 10.39], [2.629, 0.649, 5.245], [8.402, 9.334, 9.797], [8.886, 0.134, 12.84], [6.734, 9.429, 7.627], [9.28, 9.691, 7.442], [1.032, 0.646, 7.313], [7.994, 3.472, 9.783], [1.733, 2.946, 11.737], [2.764, 10.021, 12.937], [10.432, 10.447, 5.144], [4.257, 4.004, 6.057], [9.537, 10.395, 14.358], [8.992, 4.679, 11.974], [4.036, 0.082, 12.108], [0.334, 8.273, 10.541], [0.467, 5.274, 8.455], [9.709, 4.841, 13.42], [9.79, 0.28, 11.427], [4.866, 9.434, 11.33], [6.55, 6.152, 5.94], [5.468, 9.754, 22.044], [7.934, 8.334, 20.701], [2.918, 9.877, 22.157], [8.745, 2.114, 16.785], [1.359, 2.541, 18.538], [0.216, 0.97, 20.244], [4.835, 4.551, 17.855], [10.441, 9.905, 22.2], [9.77, 1.33, 21.847], [4.158, 10.474, 18.035], [0.185, 8.138, 20.159], [9.588, 6.362, 13.894], [9.537, 4.668, 21.714], [0.799, 4.541, 13.518], [3.211, 0.78, 15.586], [8.182, 6.445, 18.738], [6.347, 2.846, 13.733], [0.149, 4.876, 20.078], [3.029, 6.535, 22.085], [7.958, 4.482, 20.53], [5.742, 1.341, 17.918], [0.533, 2.994, 21.994], [8.402, 6.36, 22.175], [6.689, 9.939, 20.474], [5.011, 1.015, 13.086], [4.054, 2.526, 17.812], [5.319, 5.084, 19.947], [4.934, 6.892, 13.924], [5.497, 1.278, 20.238], [4.967, 8.628, 17.95], [4.173, 8.217, 21.595], [1.863, 2.99, 20.468], [9.6, 8.216, 14.454], [2.686, 8.244, 20.181], [1.574, 9.94, 20.551], [6.538, 3.224, 18.444], [4.225, 1.03, 21.848], [2.462, 1.146, 17.578], [9.23, 7.569, 16.384], [9.595, 8.009, 21.752], [0.342, 6.42, 22.056], [5.41, 8.142, 19.892], [2.763, 4.782, 20.24], [7.912, 4.862, 16.609], [5.75, 1.721, 22.856], [2.205, 6.743, 16.412], [9.251, 9.748, 18.279], [8.62, 2.94, 22.556], [6.899, 6.309, 20.658], [8.328, 4.061, 18.44], [8.008, 0.85, 21.126], [9.107, 2.52, 19.269], [4.292, 4.918, 21.749], [7.287, 6.829, 16.299], [3.335, 8.335, 16.69], [6.459, 5.815, 14.666], [1.169, 8.35, 15.07], [3.449, 2.994, 21.918], [1.438, 10.2, 18.505], [6.316, 8.633, 16.564], [3.226, 6.429, 14.641], [5.521, 6.746, 22.032], [2.703, 1.126, 20.326], [1.656, 6.444, 20.487], [10.066, 1.063, 18.228], [5.981, 0.835, 15.866], [5.981, 4.273, 22.536], [3.1, 5.274, 17.316], [4.597, 2.198, 14.83], [6.558, 10.102, 18.528], [9.673, 7.841, 18.324], [6.81, 2.787, 21.616], [2.835, 9.457, 14.849], [0.937, 6.913, 18.002], [7.113, 4.056, 15.064], [7.159, 10.449, 13.157], [4.786, 8.86, 14.365], [6.427, 9.706, 14.928], [5.603, 6.416, 17.469], [5.459, 3.657, 15.986], [9.78, 1.863, 15.109], [8.501, 1.777, 12.973], [0.647, 1.112, 16.48]]}, "structure_after_r2SCAN": {"cell_angstrom": [10.5, 10.5, 28.0], "elements": "Si Si O O Si O Si O Si Si O O O O O O Si O O Si O O Si O O O O O Si O O O O Si O O Si Si O O Si O Si Si O O Si Si O O O O O O Si O O O O O O O Si O O Si O Si Si O O Si O O O O O O Hf O Hf O O O Hf O O O O O O O Hf O O Hf O O O Hf O Hf Hf Hf Hf O Hf O Hf Hf O Hf O O O O O Hf O O Hf Hf O O Hf Hf O O O O O O O O O Hf Hf O O O Hf O Hf Hf Sn O Ga O O Ga O O Sn O O", "tags": "01010000111000011101111001001111111001100001110001010110001110011110111022211112211121111122122211112122122121122121211221212111121112221121111211111111111", "positions_angstrom": [[4.026, 0.804, 6.114], [6.702, 1.528, 12.703], [7.85, 9.579, 5.267], [7.991, 6.078, 9.906], [6.425, 9.243, 6.025], [7.815, 1.216, 8.481], [9.622, 6.257, 5.943], [5.628, 2.714, 8.761], [4.669, 7.929, 10.722], [2.704, 2.435, 10.571], [0.749, 1.933, 13.857], [0.784, 2.546, 5.422], [5.471, 4.987, 5.474], [0.204, 5.222, 5.242], [9.85, 6.064, 7.561], [5.759, 7.646, 9.543], [7.003, 2.22, 9.534], [1.926, 9.573, 9.066], [6.724, 6.075, 7.535], [6.56, 6.291, 9.134], [10.301, 4.647, 9.754], [3.552, 3.708, 10.103], [1.643, 3.135, 13.314], [9.876, 7.841, 5.596], [8.093, 5.905, 5.433], [7.525, 8.188, 14.544], [2.8, 4.302, 5.362], [1.184, 4.244, 7.435], [8.788, 4.717, 10.346], [6.642, 1.68, 11.05], [1.416, 6.608, 8.856], [1.873, 1.883, 9.311], [9.015, 8.771, 12.383], [4.705, 4.004, 9.036], [5.6, 5.132, 9.712], [3.598, 0.368, 7.647], [8.024, 10.09, 8.391], [1.696, 8.045, 9.625], [4.991, 6.89, 11.921], [4.524, 2.376, 5.957], [1.084, 0.961, 5.726], [5.212, 10.276, 5.641], [9.383, 9.387, 5.837], [9.569, 9.207, 10.88], [3.086, 3.173, 14.032], [3.618, 1.167, 10.929], [1.238, 4.073, 5.823], [2.177, 0.593, 8.436], [4.113, 4.438, 7.614], [8.962, 3.789, 14.433], [6.049, 7.687, 5.626], [3.108, 7.718, 10.356], [2.629, 0.649, 5.245], [8.377, 9.304, 9.775], [8.799, 0.069, 12.799], [6.734, 9.429, 7.627], [9.28, 9.691, 7.442], [1.032, 0.646, 7.313], [7.991, 3.472, 9.73], [1.751, 2.93, 11.725], [2.72, 9.973, 12.782], [10.432, 10.447, 5.144], [4.257, 4.004, 6.057], [9.469, 10.328, 14.305], [8.979, 4.604, 11.938], [4.025, 0.073, 12.036], [0.334, 8.28, 10.531], [0.467, 5.274, 8.455], [9.708, 4.797, 13.367], [9.718, 0.256, 11.41], [4.88, 9.456, 11.239], [6.55, 6.152, 5.94], [5.384, 9.568, 21.902], [7.849, 8.149, 20.56], [2.834, 9.692, 22.016], [8.774, 2.134, 16.756], [1.331, 2.366, 18.375], [0.186, 0.823, 20.127], [4.78, 4.447, 17.687], [10.357, 9.72, 22.059], [9.685, 1.145, 21.706], [4.036, 10.321, 17.962], [0.12, 7.961, 20.038], [9.562, 6.319, 13.805], [9.452, 4.483, 21.573], [0.803, 4.519, 13.502], [3.134, 0.599, 15.428], [8.117, 6.357, 18.606], [6.284, 2.79, 13.724], [0.056, 4.695, 19.926], [2.945, 6.35, 21.943], [7.873, 4.297, 20.389], [5.631, 1.144, 17.858], [0.449, 2.808, 21.852], [8.318, 6.175, 22.034], [6.605, 9.754, 20.333], [4.965, 0.989, 13.061], [4.008, 2.322, 17.269], [5.242, 4.878, 19.82], [4.981, 6.884, 13.828], [5.413, 1.093, 20.097], [4.824, 8.454, 17.842], [4.088, 8.032, 21.454], [1.778, 2.804, 20.327], [9.556, 8.164, 14.372], [2.601, 8.059, 20.04], [1.49, 9.755, 20.409], [6.428, 3.031, 18.31], [4.14, 0.845, 21.706], [2.362, 0.941, 17.372], [9.193, 7.472, 16.285], [9.51, 7.824, 21.611], [0.258, 6.235, 21.915], [5.313, 7.968, 19.774], [2.679, 4.597, 20.099], [7.842, 4.762, 16.534], [5.666, 1.536, 22.714], [2.111, 6.607, 16.23], [9.144, 9.617, 18.209], [8.536, 2.755, 22.415], [6.814, 6.124, 20.516], [8.265, 3.806, 18.297], [7.924, 0.665, 20.985], [9.001, 2.299, 19.257], [4.208, 4.732, 21.608], [7.252, 6.739, 16.259], [3.224, 8.201, 16.563], [6.509, 5.799, 14.556], [1.11, 8.249, 14.916], [3.365, 2.809, 21.777], [1.321, 10.026, 18.364], [6.081, 8.44, 16.375], [3.248, 6.438, 14.495], [5.437, 6.561, 21.89], [2.618, 0.941, 20.185], [1.572, 6.259, 20.345], [10.003, 0.903, 18.14], [5.968, 0.735, 15.81], [5.897, 4.088, 22.394], [3.048, 5.165, 17.134], [4.539, 2.156, 14.904], [6.439, 9.876, 18.371], [9.628, 7.706, 18.213], [6.726, 2.602, 21.475], [2.788, 9.308, 14.656], [0.896, 6.763, 17.869], [7.094, 4.036, 14.94], [7.088, 10.381, 13.065], [4.743, 8.853, 14.18], [6.366, 9.634, 14.848], [5.558, 6.281, 17.436], [5.429, 3.743, 15.846], [9.709, 1.801, 15.008], [8.433, 1.713, 13.024], [0.525, 0.921, 16.348]]}, "run_times": ["melt and quench of 2 cells with the learned potential PET-MAD, 64 runs (155 atoms): 1,915 to 4,981 s each on 4 vCPUs (AMD EPYC, Intel Xeon).", "r²SCAN relaxation, 128 runs (155 atoms): 108 to 999 s each on 16 vCPUs (AMD EPYC, Intel Xeon).", "HSE06 single point, 4 runs (155 atoms): 549 to 798 s each on 16 vCPUs (AMD EPYC, Intel Xeon)."]}